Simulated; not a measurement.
{"formula": "Ca6SnO8", "space_group": "Fm-3m", "property": "doping limits", "method": {"name": "r²SCAN supercells of the charged native defects, at one k-point, corrected for their size, and set against HSE06's band edges", "program": "VASP 6.6.1, with our DFT code for the band edges and the permittivity, and pydefect 0.10.1 for the correction", "known_error": "Where two crystals' limits differed by 0.75 eV or more, the one with the lower value had reached the higher measured carrier density in 26 of 26 p-type pairs, mostly against three oxides, and 36 of 47 n-type ones, and in wide gaps the limits can be too hopeful by 0.7 eV or more."}, "notes": ["The limits are from vacancies of Ca, Sn and O; interstitial Ca, Sn and O; the antisites O on Ca, O on Sn, Ca on O, Sn on O, Sn on Ca and Ca on Sn. Net charges are in brackets, with any spin. With its electrons paired, each is taken at its usual charges, or, if it has none, at growing charges of both signs, up to one that is too great for it, and beyond 4 only as far as its ions' full charges lead. Unpaired electrons are tried where one of those states has a level for them. A listed state needn't be the defect's stable one anywhere in the gap, and at a high charge may include carriers that the host traps beside it. The supercell has 60 atoms, and its images lie 9.5 Å apart. There, at one mean-value k-point, away from Γ, VASP relaxed 97 defect structures with PBEsol, and then, with r²SCAN, each defect's best at each charge that it held. A relaxation stops, often at its first step in the second functional, once it is predicted to gain under 4 meV more in the first or 8 meV in the second, and that gain is counted. One that runs out of steps may have up to 50 meV left. The size correction (after Kumagai and Oba) uses a static permittivity of 11.1.", "A limit is the Fermi level at which the first of these native defects costs nothing, and says nothing of whether a dopant dissolves or is shallow.", "The remaining notes are on the crystal's structure and ground state.", "The gap in r²SCAN is typically 20 to 30% too narrow, by our tests."], "caution": "Some of these results are doubtful; see the notes after them.", "structure": {"cell": {"a": 9.521}, "sites": [["Ca", "24d", 0, 0.25, 0.25], ["Sn", "4a", 0, 0, 0], ["O", "8c", 0.25, 0.25, 0.25], ["O", "24e", 0.2208, 0, 0]], "relaxed_in": "r²SCAN", "starting_structure": "a calculated one, made by putting other elements into a structure from the Materials Project or the Crystallography Open Database and relaxing it with the learned potential PET-OMat"}, "values": {"host_band_gap_eV": 4.9, "p_type_limit_above_valence_band_eV": 1.91, "n_type_limit_below_conduction_band_eV": 0.51, "growth_for_these_limits": "the best for each doping"}, "ground_state": {"method": "r²SCAN", "program": "our DFT code", "energy_above_hull_meV_per_atom": 14, "magnetic_order": "none"}, "notes_on_the_results": {"notes": ["Aligned by the mean electrostatic potential, HSE06's valence-band top lies 0.73 eV below r²SCAN's, and its conduction-band bottom 0.29 eV above r²SCAN's, whose gap is 3.89 eV with the supercell's settings. These values leave out spin–orbit coupling, which hardly changes the ground state's gap. The chemical potentials are bounded by the crystal's competing phases, calculated in our DFT code with r²SCAN at 0 K, and by O₂ at 1000 K and 1 bar, with free energies from CODATA and the NIST-JANAF tables. Any lower form of its own formula is ignored. These energies put the crystal 14 meV per atom above its competing phases of other formulas, which is within the functional's error, so it is taken as level with them, which narrows the chemical potentials' range or fixes them.", "p-type limit: 1.91 eV, counted from the valence-band top into the gap. With the Fermi level there, interstitial Ca (2+) costs nothing. This is with chemical potentials, counted from the elements at 0 K, of −5.34 eV for Ca, −4.05 eV for Sn and −1.10 eV for O, in equilibrium with O₂ gas at 1000 K and 1 bar, solid CaO from the Materials Project and solid Ca₂SnO₄ from the Materials Project.", "In that growth, with the Fermi level at the valence-band top, the formation energies, in the order in which the donors would pin it, are −3.83 eV for interstitial Ca (2+), −2.72 eV for Sn on Ca (2+), −4.49 eV for interstitial Sn (4+), −2.99 eV for Ca on O (4+), −2.19 eV for interstitial Sn (3+, spin 1/2), −1.14 eV for the O vacancy (2+), −2.25 eV for Sn on O (5+, spin 1/2), −1.34 eV for Ca on O (3+, spin 1/2), −2.51 eV for Sn on O (6+), −1.28 eV for Sn on O (4+), −0.39 eV for interstitial Sn (2+), 1.13 eV for Sn on O (3+, spin 1/2), 0.91 eV for Ca on O (2+), 0.77 eV for Sn on Ca (+, spin 1/2), 1.32 eV for the O vacancy (+, spin 1/2), 3.08 eV for Sn on O (2+), 4.50 eV for O on Ca (+, spin 1/2) and 5.93 eV for O on Sn (+, spin 3/2). Interstitial Ca (2+) has 6 O at 2.47 Å.", "n-type limit: 0.51 eV, counted from the conduction-band bottom into the gap. With the Fermi level there, the Ca vacancy (2−) and Ca on Sn (2−) cost nothing. This is with chemical potentials, counted from the elements at 0 K, of −3.31 eV for Ca, 0.00 eV for Sn and −3.12 eV for O, in equilibrium with elemental Sn, solid CaO from the Materials Project and solid Ca₂SnO₄ from the Materials Project.", "In that growth, with the Fermi level at the conduction-band bottom, the formation energies, in the order in which the acceptors would pin it, are −1.03 eV for the Ca vacancy (2−), −1.02 eV for Ca on Sn (2−), 0.33 eV for the Sn vacancy (4−), 1.86 eV for O on Ca (3−, spin 1/2), 2.22 eV for the Sn vacancy (3−, spin 1/2), 1.58 eV for interstitial O (2−), 4.75 eV for O on Sn (6−), 3.31 eV for O on Sn (4−), 3.47 eV for O on Ca (4−), 4.34 eV for O on Sn (5−, spin 1/2), 2.90 eV for O on Ca (2−), 6.21 eV for Sn on O (4−), 5.01 eV for Sn on O (3−, spin 1/2), 5.18 eV for O on Sn (3−, spin 1/2), 2.20 eV for Ca on Sn (−, spin 1/2), 2.35 eV for the Ca vacancy (−, spin 1/2), 4.80 eV for Sn on O (2−), 2.46 eV for interstitial O (−, spin 1/2), 7.46 eV for O on Sn (2−, spin 1), 17.11 eV for Ca on O (4−), 4.49 eV for Sn on O (−, spin 3/2), 5.91 eV for O on Ca (−, spin 1/2), 14.77 eV for Ca on O (2−) and 10.05 eV for O on Sn (−, spin 3/2). Where a defect costs more at a greater charge, by these energies it never takes that charge with the Fermi level in the gap. Around the Ca vacancy (2−), its 6 nearest O (at first 2.39 Å away) move about 0.15 Å outwards.", "HSE06 often falls short in a gap this wide. DD-RSH-CAM, a hybrid whose exact exchange follows the crystal's screening in r²SCAN, puts the band edges 6.5 eV apart, by our DFT code and without spin–orbit coupling. In oxides that is often 0.5 eV or more too wide. With its edges in place of HSE06's, the same defects would give a p-type limit of 3.02 eV and an n-type limit of 1.04 eV. In our tests on four oxides and nitrides, published n-type limits lay within about 0.2 eV of DD-RSH-CAM's, and three p-type ones between the two hybrids'.", "Interstitial Ca (3+), interstitial Sn (5+), O on Ca (2+) and O on Sn (2+) are left out, since each doesn't hold that charge here, and takes electrons from the valence band or from distant atoms. Ca on O (−) and Ca on O (3−) are left out, since each doesn't hold that charge here, and gives electrons to the conduction band or to distant atoms. Whether a defect holds a charge was tested only in PBEsol or r²SCAN, so a state that is left out might be held with the Fermi level between r²SCAN's band edge and HSE06's."]}, "run_times": {"this_property": ["Our DFT code, r²SCAN single point (15 atoms, 4×4×4 k-mesh): 5 s on 4 vCPUs (Intel Xeon).", "Our DFT code, HSE06 single point with band energies (15 atoms, 3×3×3 k-mesh, bands at 1 k-point): 18 s on 16 vCPUs (AMD EPYC).", "Our DFT code, r²SCAN single point with band energies (15 atoms, 5×5×5 k-mesh, bands at 4 k-points): 10 s on 4 vCPUs (AMD EPYC).", "Our DFT code, r²SCAN DFPT Γ-point phonons, permittivity and Born charges with their ground state (15 atoms, 4×4×4 k-mesh, further k-points of its own for the field's response): 35 s on 16 vCPUs (Intel Xeon).", "pydefect, finite-size charge corrections, 143 runs: 1 to 4 s each on 4 vCPUs, summing to 6.7 min.", "Our DFT code, r²SCAN DFPT permittivity and Born charges with their ground state (15 atoms, 4×4×4 k-mesh, further k-points of its own for the field's response): 12 s on 16 vCPUs (AMD EPYC).", "Our DFT code, RPA@r²SCAN dielectric matrix at one q-point with its ground state (15 atoms, 4 k-points, 900 empty bands, 150 eV screening cutoff): 14 s on 16 vCPUs (AMD EPYC).", "Our DFT code, DD-RSH-CAM single point (15 atoms, 3×3×3 k-mesh): 16 s on 16 vCPUs (AMD EPYC).", "Our DFT code, DD-RSH-CAM's screened stand-in single point with band energies (15 atoms, 3×3×3 k-mesh, bands at 1 k-point): 23 s on 16 vCPUs (AMD EPYC).", "Its runs, timed or not, include those on the perfect crystal, and any on an element, but not those behind its hull of competing phases."]}}